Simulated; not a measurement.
{"property": "adsorption energy", "adsorbate": "MoO2Cl2", "adsorbate_name": "dichlorodioxomolybdenum", "adsorbate_formula": "Cl2MoO2", "surface": "bare Cu(110)", "series": ["Adsorption of MoO2Cl2 on bare Cu, changing the face"], "definition": "The energy of the slab with one adsorbate, less those of the relaxed clean slab and the free adsorbate, so that a negative one means binding. It has no zero-point, thermal or spin–orbit term.", "method": "Plane-wave PAW DFT, with a dipole correction and Gaussian smearing of 0.2 eV, extrapolated to none. r²SCAN+rVV10 relaxed the slabs at a cutoff of 570 eV with a shifted 2×2 mesh, and their energies are single points with a shifted 4×4 mesh. rev-vdW-DF2 and vdW-DF2 each relaxed the lowest structure and its references again, with no search of its own (so a looser form may be lower in it) and with the slab scaled to its own lattice, at 510 eV (570 for vdW-DF2). The free adsorbate is in a box, at Γ with 0.01 eV of smearing. The DFT code's cutoffs are the middle of a smooth edge, and its single points have its search for lower electronic states. The slab's runs have no spin, and that with the adsorbate was tested for a magnetic state.", "slab": "The slab was cut from the bulk crystal, with 6 atomic layers. The lowest 2 are held at the bulk's places. Its cell has 72 Cu, and one adsorbate on one side, which is 0.93 per nm².", "search": "The learned potential PET-MAD with D3 and another learned potential proposed poses from 208 starts and 48 further moves. DFT took a few steps in 13 trials, and went on to relax 5. The search was for the whole molecule, and didn't look for its reactions, whose products may lie much lower. Starts were put in contact, so a barrier may lie between the gas and a structure here.", "known_errors": "Against 16 measured energies of NH₃ and small organic molecules on Cu, Ag, Au and Pt, r²SCAN+rVV10 failed our check. It missed them by 0.22 eV on average (31% of their mean), always binding too strongly, and changes between like cases by 0.22 eV (42%). The other methods' errors in the energies were 11% in rev-vdW-DF2, 34% in vdW-DF2 and 55% in RPBE (4 cases). None of those adsorbates had Cl or Mo. Against the RPA on its own structures, on Cu, Ru, Mo and TiN, r²SCAN+rVV10 bound molecules more strongly by 0.42 eV on average (44%, in 38 cases), and atoms and radicals by 0.45 eV (12%, in 17). rev-vdW-DF2 did so by 21% and 13%. In 70 random cases, two searches that were at least as thorough as this one differed by over 0.05 eV in five (by up to 1.2 eV, or about 50%), and in a sixth only one of them found a minimum with the molecule whole. So a lower structure is missed in a few per cent or more. In 25 cases, 1.3 to 2 times the area moved the energy by 0.02 eV on average (1%), and 0.19 at most. On ten metallic faces two more held layers moved CO's and O's energies by 0.06 eV on average (2%), and by 0.13 at most.", "doubts": ["Some of these results are doubtful; see the notes after them."], "adsorption_energy_eV": {"r²SCAN+rVV10": -2.9, "rev-vdW-DF2": -2.12, "vdW-DF2": -1.05}, "agreement": "The 3 functionals agree on the sign. They span 1.85 eV, or 64% of r²SCAN+rVV10's value.", "lower_product_from_another_start": {"about": "So in r²SCAN+rVV10 the whole adsorbate is at best metastable. The barrier to this wasn't calculated and may be high, and other products may lie lower.", "binding": "It is split into ClMoO2 (bonded to the surface's Cu) and Cl (bonded to the surface's Cu). Within the adsorbate 1 Mo–Cl bond opened.", "energy_from_the_same_zero_eV": {"r²SCAN+rVV10": -3.09, "rev-vdW-DF2": -2.31, "vdW-DF2": -1.45}}, "in_r²SCAN+rVV10": {"geometry": {"about": "A bond here is a distance within 0.4 Å of the sum of two covalent radii, or 0.3 Å with H.", "binding": "Its Mo is bonded to 3 Cu of the surface; 2 of its Cl are each bonded to 2 Cu of the surface; 2 of its O are each bonded to 1 Cu of the surface.", "bonds_to_the_surface": {"adsorbate Mo (which had bonds to 2 Cl and 2 O) to surface Cu": {"ang": [2.68, 2.79, 2.79], "bond_index_ICOBI": [0.29, 0.15, 0.15]}, "adsorbate Cl (which had bonds to 1 Mo) to surface Cu": {"ang": [2.25, 2.25, 2.5, 2.5], "bond_index_ICOBI": [0.19, 0.19, 0.13, 0.13]}, "adsorbate O (which had bonds to 1 Mo) to surface Cu": {"ang": [1.94, 1.94], "bond_index_ICOBI": [0.19, 0.19]}}, "height_of_its_lowest_Mo_over_the_outermost_Cu_ang": 1.59, "its_most_changed_bonds_free_and_adsorbed_ang": {"Mo–Cl": [[2.249, 2.674], [2.249, 2.672]], "Mo–O": [[1.675, 1.758], [1.675, 1.757]]}, "largest_move_in_the_slab_but_for_H_ang": {"Cu": 0.12}, "shortest_distance_to_its_periodic_images_ang": 7.01}, "parts_of_the_energy_eV": {"straining_the_slab": 0.22, "straining_the_adsorbate": 4.93, "joining_the_two_in_those_shapes": -8.05}, "rVV10's_term_within_the_whole_eV": -0.63, "bader_charges_e": {"net_on_the_adsorbate's_atoms": -1.19, "at_its_closest_bonds_before_and_after": {"adsorbate Mo (which had bonds to 2 Cl and 2 O)": [2.46, 1.79], "adsorbate O (which had bonds to 1 Mo)": [-0.75, -0.91], "adsorbate Cl (which had bonds to 1 Mo)": [-0.48, -0.58], "surface Cu": [-0.01, -0.04]}}, "dipole_of_the_free_adsorbate_debye": 1.22, "work_function_clean_and_covered_eV": [4.53, 5.06], "d_band_centre_of_the_clean_site_from_the_fermi_level_eV": {"Cu": -2.84}, "vibrations": {"about": "Harmonic and unscaled. The slab is fixed but for atoms bonded to the adsorbate (unless 6.5 or more times as heavy as their partner), so some modes are partly the slab's. The zero-point change is with all of it fixed. The adsorbed list has only modes with over 12% of their kinetic energy on the adsorbate, so it may lack the Cu–Mo stretching against the surface, in which mostly the slab's lighter atom moves. Modes against the surface are rough, and those under 100 cm⁻¹ aren't listed.", "free_per_cm": [1036, 1007, 458, 440, 344, 240, 207, 177, 117], "adsorbed_per_cm": [825, 782, 385, 352, 299, 285, 281, 227, 204, 197, 173, 173, 168, 161, 148, 146, 119, 112, 105], "change_of_zero_point_energy_on_adsorption_eV": 0.0}, "other_relaxed_structures": [{"binding": "Its Mo is bonded to 3 Cu of the surface; 2 of its Cl are each bonded to 2 Cu of the surface; 2 of its O are each bonded to 1 Cu of the surface.", "closest_bonds": ["adsorbate Mo (which had bonds to 2 Cl and 2 O) to surface Cu, 2.60 Å", "adsorbate Mo (which had bonds to 2 Cl and 2 O) to surface Cu, 2.71 Å"], "energy_from_the_same_zero_eV": -2.8}], "structure": {"about": "In Å, from the slab's nearest atom, with z along the outward normal.", "cell_ang": [[10.07, 0.0, 0.0], [0.0, 10.681, 0.0], [0.0, 0.0, 27.0]], "adsorbate": ["Mo 1.35 -1.81 1.50", "O 0.38 -3.22 1.86", "O 0.38 -0.39 1.86", "Cl 3.44 -3.43 1.90", "Cl 3.44 -0.19 1.90"], "nearest_atoms_of_the_slab": ["Cu 0.00 0.00 0.00", "Cu 0.00 -3.62 0.00", "Cu 2.59 0.06 -0.17", "Cu 2.59 -3.68 -0.17", "Cu 5.05 -0.02 -0.02", "Cu 5.05 -3.60 -0.02", "Cu 1.30 -1.81 -1.18", "Cu -2.52 -3.59 -0.12", "Cu -2.52 -0.03 -0.12", "Cu 3.80 -1.81 -1.31", "Cu -1.23 -1.81 -1.25", "Cu 3.82 1.79 -1.31", "Cu 3.82 -5.41 -1.31"]}}, "as_the_other_functionals_relaxed_it": {"rev-vdW-DF2": {"lattice_longer_by_percent": 1.3, "bond_from_its_Mo_to_Cu_ang": 2.71}, "vdW-DF2": {"lattice_longer_by_percent": 5.4, "binding": "Its Mo is bonded to 3 Cu of the surface; 2 of its Cl are each bonded to 1 Cu of the surface; 2 of its O are each bonded to 1 Cu of the surface.", "bond_from_its_Mo_to_Cu_ang": 2.81}}, "orbital_levels_from_the_vacuum_eV": {"about": "An empty level within 1.2 eV of the vacuum is left out.", "r²SCAN+rVV10": {"free_adsorbate": {"highest_filled": -8.68, "lowest_empty": -4.51}}}, "notes_on_the_results": {"doubts": ["It counts as whole, but has 2 Mo–Cl bonds stretched by over 18%, and so has gone part of the way to a reaction."]}, "runs_below": "They are those on the slab with its adsorbate, and any that ran out of memory. The references' had like inputs, and are left out with their warnings. The first steps were stopped after six on purpose, which the DFT code can call a failure.", "run_times": ["relaxations with a learned potential, and not DFT (77 atoms): 19 s on one shared H100.", "search for poses with the learned potential PET-MAD-S 1.6.0 and D3 (77 atoms): 1,091 s on 16 vCPUs (AMD EPYC).", "r²SCAN+rVV10 first steps from several poses in the DFT code, 4 runs (77 atoms): 683 to 1,687 s each on 8 vCPUs (AMD EPYC, Intel Xeon).", "r²SCAN+rVV10 relaxation (77 atoms): 100 s on 8 vCPUs (AMD EPYC).", "r²SCAN+rVV10 forces at displaced structures, for vibrations, in the DFT code (77 atoms): 6,146 s on 8 vCPUs (Intel Xeon).", "r²SCAN+rVV10 single point (77 atoms): 906 s on 32 vCPUs (AMD EPYC).", "r²SCAN+rVV10 single point, 2 runs (77 atoms): 607 to 793 s each on 16 vCPUs (Intel Xeon).", "rev-vdW-DF2 relaxation, 2 runs (77 atoms): 344 to 548 s each on 8 vCPUs (Intel Xeon).", "rev-vdW-DF2 single point, 2 runs (77 atoms): 115 to 116 s each on 16 vCPUs (AMD EPYC).", "vdW-DF2 relaxation, 2 runs (77 atoms): 862 to 902 s each on 8 vCPUs (Intel Xeon).", "vdW-DF2 single point, 2 runs (77 atoms): 160 to 281 s each on 16 vCPUs (AMD EPYC, Intel Xeon)."]}